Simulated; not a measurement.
{"formula": "Cs2CdSn3Se8", "space_group": "P2_12_12_1", "property": "point defect", "of": {"defect": "In on Cd's site"}, "method": {"name": "r²SCAN+rVV10 supercell at one k-point, searched from several starting structures in PBEsol, corrected for its size, and set against HSE06's band edges", "program": "VASP 6.6.1, with our DFT code for the band edges and the permittivity, and pydefect 0.10.1 for the correction"}, "notes": ["Charges from +1 to −1 were calculated, in a supercell of 112 atoms whose images lie 15.0 Å apart. There, at one mean-value k-point, away from Γ, VASP relaxed eleven defect structures with PBEsol, and then, with r²SCAN+rVV10, the best at each charge that the defect held. A relaxation stops, often at its first step in the second functional, once it is predicted to gain under 4 meV more in the first or 8 meV in the second, and that gain is counted. One that runs out of steps may have up to 50 meV left. The size correction (after Kumagai and Oba) uses a static permittivity taken as 7.8 to 11.7 by axis. In our DFT code's perturbation theory with r²SCAN a polar vibration is too near zero in frequency to fix the permittivity, and that vibration is taken as real and very soft.", "Only the nearest neighbours are listed, so longer bonds may be left out.", "The remaining notes are on the crystal's structure and ground state.", "The gap in r²SCAN+rVV10 is typically 20 to 30% too narrow, by our tests."], "caution": "Some of these results are doubtful; see the notes after them.", "values": {"host_band_gap_eV": 2.02, "stable_charges": [1, 0], "further_charges_may_be_stable": true, "transition_levels": [{"charges": "+1/0", "above_valence_band_eV": null, "below_conduction_band_eV": null}], "formation_energy_with_fermi_level_at_valence_band_top_eV": {"+1": -1.3, "0": null, "-1": 2.88}, "formation_energy_with_fermi_level_in_mid_gap_eV": -0.29, "growth_for_these_energies": {"favours_the_defect": "most", "chemical_potentials_from_elements_at_0_K_eV": {"In": -1.44, "Cd": -1.32}, "in_equilibrium_with": ["solid CsSnSe₂ from Alexandria", "solid CsInSn₂Se₆ from our own calculations"]}, "unpaired_electrons": {"+1": 0, "0": 1}}, "structure": {"cell": {"a": 7.962, "b": 12.67, "c": 18.559}, "sites": [["Cs", "4a", 0.2442, 0.1844, 0.1565], ["Cs", "4a", 0.249, 0.8787, 0.0499], ["Cd", "4a", 0.0169, 0.9978, 0.3461], ["Sn", "4a", 0.0077, 0.479, 0.6535], ["Sn", "4a", 0.2341, 0.4258, 0.9847], ["Sn", "4a", 0.2393, 0.4433, 0.3231], ["Se", "4a", 0.0088, 0.1163, 0.9499], ["Se", "4a", 0.0151, 0.107, 0.7376], ["Se", "4a", 0.0253, 0.8751, 0.2298], ["Se", "4a", 0.0337, 0.8682, 0.4587], ["Se", "4a", 0.2358, 0.6323, 0.1588], ["Se", "4a", 0.2352, 0.6239, 0.9542], ["Se", "4a", 0.2411, 0.8596, 0.8506], ["Se", "4a", 0.2411, 0.6418, 0.3546]], "relaxed_in": "r²SCAN+rVV10", "starting_structure": "a measured one from the Crystallography Open Database"}, "ground_state": {"method": "r²SCAN+rVV10", "program": "our DFT code", "energy_above_hull_meV_per_atom": 0, "magnetic_order": "none"}, "notes_on_the_results": {"notes": ["Aligned by the mean electrostatic potential, HSE06's valence-band top lies 0.27 eV below r²SCAN+rVV10's, and its conduction-band bottom 0.23 eV above r²SCAN+rVV10's, whose gap is 1.52 eV with the supercell's settings. These values leave out spin–orbit coupling, which narrows the ground state's gap by 0.08 eV. Unless it is said below, a deep level stays put while those edges move, so its depth changes by that edge's shift.", "It isn't known whether the defect can turn negative.", "At a charge of +1, it has 4 Se at 2.59 Å, where Cd had 4 Se at 2.65 Å. At a charge of 0 the defect has the localised electron. 28% of its orbital is on one Sn, with 57% in all on four Se nearby. The Sn's 4 bonds to Se, of 2.52 to 2.57 Å, lengthen by between 0.10 and 0.18 Å.", "At a charge of −1 it or the atoms near it can rearrange, but the best such structure that was found misses being stable by 0.34 eV where it comes nearest: it has 4 Se at 2.52 to 2.61 Å, where Cd had 4 Se at 2.65 Å, and lies 0.3 Å off the site.", "The following capture's numbers are only for information, and aren't settled, since the energy of one of its two charges isn't. At a charge of 0 the defect can capture a hole from the valence-band top, which frees 1.83 eV. The atoms then move, by 5.3 amu^½ Å in mass-weighted distance, and give 0.59 eV to phonons, so the emission peaks at 1.23 eV. Of that relaxation, 0.08 eV is the correction for the cell's size, mostly for the ions' polarisation beyond it. The motion and its forces are only those within the cell. By the forces that set off that motion, the phonons' mean energy is 18 meV, and so the Huang–Rhys factor is 33. That makes the band 0.24 eV wide at half its height in the cold, and 0.42 eV at 300 K. The two states' parabolas cross 0.64 eV up, which is the classical barrier to capture without light. Any error in HSE06's gap passes into these energies.", "At a charge of −1 the extra electrons spread widely from each of the search's usual starting structures that settled in PBEsol, whose conduction band lies too low. So four distorted starting structures were relaxed again at a k-point where that band lies 0.25 eV higher. The lowest structure that kept those electrons localised was relaxed in r²SCAN+rVV10 at the usual k-point, and kept them there too.", "At a charge of 0 the electron is loosely trapped. In our tests such ones came out up to 1.1 eV deeper than in HSE06, so that charge's energy and levels aren't settled.", "These numbers aren't settled, and are only for information. With the Fermi level at the valence-band top, the formation energy came out at 0.53 eV at a charge of 0. A localised carrier's energy is from an orbital of the distorted cell without it, and moves with its band edge from r²SCAN to HSE06. Counted from the valence-band top, the runs put the level (+1/0) at 1.83 eV.", "With the Fermi level less than 1.30 eV above the valence-band top its energy is below zero, so it would form until it had pushed the Fermi level back."], "on_the_method": {"known_error": "Twenty donors' levels were 0.15 eV from measured ones on average, but the seven deeper than 0.1 eV were 0.4 off and the worst 1.4; formation energies were 0.5 eV off for Schottky and Frenkel pairs, nearly all in halides, and a like calculation of neutral oxygen vacancies was 0.8 eV off."}}, "run_times": {"this_property": ["Our DFT code, r²SCAN single point, 2 runs (56 atoms): 22 s (6 k-points) and 2.6 min (24 k-points) on 16 vCPUs.", "Our DFT code, r²SCAN single point with band energies, 3 runs (56 atoms, 6 k-points): from 2.4 min (bands at 27 k-points) to 6.4 min (bands at 14 k-points) on 16 vCPUs (Intel Xeon), summing to 13 min.", "Our DFT code, HSE06 single point with band energies (56 atoms, 4 k-points, bands at 1 k-point): 24 min on 32 vCPUs (Intel Xeon).", "Our DFT code, r²SCAN single point with band energies (56 atoms, 18 k-points, bands at 4 k-points): 55 s on 16 vCPUs (AMD EPYC).", "Our DFT code, r²SCAN DFPT Γ-point phonons, permittivity and Born charges with their ground state (56 atoms, 12 k-points, 24-point k-mesh for the density and further k-points of its own for the field's response): 31 min on 16 vCPUs (AMD EPYC).", "pydefect, finite-size charge corrections, 18 runs: 2 to 5 s each on 4 vCPUs, summing to 58 s.", "Its runs, timed or not, include those on the perfect crystal, and any on an element, but not those behind its hull of competing phases."]}}